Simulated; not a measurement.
{"formula": "Y3PdGe3", "space_group": "C2/m", "property": "optical response and colour of a metal", "method": {"name": "r²SCAN", "program": "dft", "known_error": "In our tests on 21 metals, its reflectance near 633 nm missed the measured one by 4 percentage points in the median, but by 19 to 28 in copper, TiN and AuAl₂, and in an earlier test by 38 in VN."}, "notes": ["The spectrum is that of independent particles, without local fields or spin–orbit coupling. The free electrons' damping isn't calculated, but taken as 0.1 eV. The transitions between bands are smeared by 0.1 eV, and their lifetimes, which would smooth peaks and dips, are left out.", "A reflectance is a flat surface's at normal incidence, and the colour is that of its mirror reflection in daylight. They and ε are means over polarisations. The film is free-standing and has that mean ε, and the sunlight is AM1.5G. The sphere is far smaller than the wavelength, and a value for a range is a mean over photon energy.", "The lowest plasmon is taken as the first energy at which ε₁ rises through zero with an ε₂ under 2, or under 5 if that zero is sharp. The strongest peak of energy loss can lie far higher. Over 8 eV ε₁ often grazes zero, so the plasmon can be many eV wide, and another zero could have counted. Its energy hasn't been tested against measurement."], "structure": {"cell": {"a": 10.676, "b": 4.287, "c": 13.925, "beta": 109.93}, "sites": [["Y", "4i", 0.0309, 0, 0.3795], ["Y", "4i", 0.1003, 0, 0.9227], ["Y", "4i", 0.2417, 0, 0.2274], ["Pd", "4i", 0.2561, 0, 0.6008], ["Ge", "4i", 0.3736, 0, 0.4527], ["Ge", "4i", 0.3758, 0, 0.9232], ["Ge", "4i", 0.4676, 0, 0.768]], "relaxed_in": "r²SCAN", "starting_structure": "a calculated one from the Alexandria database"}, "values": {"unscreened_plasma_energy_of_free_electrons_eV": 2.48, "least_unscreened_plasma_energy_over_polarisations_eV": 2.2, "polarisation_of_plasmon_and_onset": "in the direction in which the crystal conducts best", "lowest_plasmon_eV": 14.87, "interband_onset_eV": null, "reflectance_percent": {"450 nm": 44, "550 nm": 44, "633 nm": 43, "650 nm": 43}, "permittivity_at_633_nm": {"ε1": 6.6, "ε2": 14}, "interband_ε2": {"0.5 eV": 48, "0.75 eV": 39, "1 eV": 29, "1.25 eV": 16, "1.5 eV": 12, "2 eV": 14, "3 eV": 13, "5 eV": 9.3}, "colour_CIELAB": {"L*": 72, "a*": -1, "b*": 0, "C*": 1}, "sunlight_absorbed_by_an_opaque_piece_percent": 52, "daylight_through_a_10_nm_film_percent": 30, "width_of_hyperbolic_range_eV": 0.0, "absorption_of_a_small_sphere_in_water_um2_per_um3": {"400 to 700 nm": 14, "700 to 1350 nm": 7.3}, "mean_interband_ε2_from_800_to_2500_nm": 27}, "ground_state": {"method": "r²SCAN", "program": "dft", "energy_above_hull_meV_per_atom": 2, "magnetic_order": "none"}, "notes_on_the_results": {"notes": ["The free electrons' plasma energy is 2.48 eV (2.9 at 28° from a, 2.2 at 48° from c and 2.2 along b). The plasmon is given for light polarised in the direction in which the crystal conducts best. That polarisation's ε₁ first rises through zero at 1.19 eV, but with an ε₂ of 17 that is too damped to count as a plasmon. The lowest zero that is sharp, or has little loss, is the plasmon at 14.87 eV.", "For light polarised in the direction in which the crystal conducts best, the ε₂ of the transitions between bands is already over 1 at 0.3 eV, the lowest energy that is looked at, so no onset is given. A clear window, in which it stays under 1 just above the plasmon, is looked for only where the plasmon lies under 5 eV.", "At 633 nm, depending on the polarisation, the reflectance runs from 38 to 46%, a contrast of 8 points.", "Between 0.5 and 5 eV, a small sphere of it in water absorbs with its most prominent peak at 1.44 eV, where its cross-section for each volume is 10 μm² per μm³ and ε is −0.16 + 11i for the polarisation that absorbs most. By 5 eV that cross-section has risen further, to 51. The sphere's plasmon needs ε₁ near −3.5 and a small ε₂.", "From 3.98 eV to 5.17 eV, ε₁ is negative for one polarisation and positive for another, and that is the widest of several such stretches. But to count as hyperbolic it has to be larger in size than ε₂ in both, and no such range is 0.05 eV wide. Within that stretch it comes nearest at 4.48 eV, where ε is −1.0 + 9.3i at 34° from c and 0.87 + 10i along b."]}, "run_times": {"this_property": ["r²SCAN single point with independent-particle optics (14 atoms, 240 k-points, 120-point k-mesh for the optics, 219 bands, k·p interpolation between the k-points): 83 s on 16 vCPUs (AMD EPYC)."]}}